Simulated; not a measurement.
{"series": "Wet etching of Si(NH₂)(OH)₂–NH₂, with 3 further water molecules", "what_changes": "the etchant", "about": "These values are gathered from the members' own records, and the series may have further members that aren't given here. A pair of members is compared in the methods that have both. The methods disagree on it if two put it in opposite orders, each by more than any stated margin, and it's otherwise too close to tell if one is within that margin. Signs are counted likewise. A percentage is null where the mean size is within the margin. Agreement between methods doesn't show that they're right.", "quantities": [{"quantity": "the free-energy barrier at 25 °C, in kJ/mol, as the largest rise from the separate reactants, their complex or an intermediate", "methods_and_checks": ["Each cluster is a free molecule, whose name gives the bond that breaks after a dash, or as atoms 1 and 2 of its SMILES, and one step's rate isn't a film's etch rate. The functionals' values are def2-TZVPD single points by PySCF 2.15.1, in SMD water unless another continuum is named, on B3LYP-D4's structures, which a learned potential proposed, and with B3LYP-D4's vibrations. Any CCSD(T) is Psi4 1.11's DLPNO, with MP2's correction to the basis limit and ωB97M-V's solvation. The separate reactants are the cluster alone, and the etchant with its waters, each at 1 mol/L but for water, which is pure. Every method's barrier is along the path whose top is the lowest found by ωB97M-V, though it may start from a minimum beside that path, and every method's highest free energy is on that same path, which needn't be the lowest by the other methods. These calculations missed their check against measurements. ωB97M-V's barriers are 13 kJ/mol (17%) off on average for molecules in water, and order 49 of 53 clearly different pairs rightly, but its differences are about as far off as the measured ones are large. Against films' etch rates it's 27 kJ/mol (30%) off for Si, Ge and their compounds, and 44 (54%) too low for metals' oxides. It orders only 24 of 35 clear pairs of films rightly, and wrongly makes nitride faster than silica in dilute HF, and Ge slower than Si in H₂O₂.", {"for": ["OH⁻", "H₃O⁺ (hydrolysis)", "water, helped by H₃PO₄", "water, helped by NH₃", "OH⁻ with N(CH₃)₄⁺"], "about": "Water's own path also runs in such a bath, so a barrier above water's doesn't mean that this etchant slows the step."}, {"for": ["two HF", "HF with H₃O⁺", "F⁻ with NH₄⁺", "HF₂⁻ with NH₄⁺", "HF with HCl", "HF with H₃PO₄", "H₃PO₄ with H₃O⁺", "OH⁻ with N(CH₃)₄⁺"], "about": "The etchant's parts start together, and the cost of bringing them together from a dilute bath is left out."}], "members": [{"member": "water", "note": "Associative.", "ωB97M-V": 56.9, "PBE0-D3(BJ)": 52.2, "r²SCAN-D4": 45.0, "LC-ωPBE-D3(BJ)": 54.9, "CCSD(T)": 65.1, "ωB97M-V in C-PCM": 62.4}, {"member": "OH⁻", "note": "Associative.", "ωB97M-V": 48.0, "PBE0-D3(BJ)": 54.1, "r²SCAN-D4": 48.5, "LC-ωPBE-D3(BJ)": 54.3, "CCSD(T)": 51.6, "ωB97M-V in C-PCM": 48.7}, {"member": "H₃O⁺ (hydrolysis)", "note": "Associative.", "ωB97M-V": 29.2, "PBE0-D3(BJ)": 32.9, "r²SCAN-D4": 31.7, "LC-ωPBE-D3(BJ)": 35.9, "CCSD(T)": 32.9, "ωB97M-V in C-PCM": 27.5}, {"member": "HF", "note": "Associative.", "ωB97M-V": 24.0, "PBE0-D3(BJ)": 32.4, "r²SCAN-D4": 26.3, "LC-ωPBE-D3(BJ)": 28.7, "CCSD(T)": 27.3, "ωB97M-V in C-PCM": 25.4}, {"member": "F⁻", "note": "Associative.", "ωB97M-V": 58.7, "PBE0-D3(BJ)": 58.7, "r²SCAN-D4": 52.3, "LC-ωPBE-D3(BJ)": 65.8, "CCSD(T)": 63.8, "ωB97M-V in C-PCM": 57.9}, {"member": "HF₂⁻", "note": "Associative.", "ωB97M-V": 47.9, "PBE0-D3(BJ)": 46.8, "r²SCAN-D4": 40.2, "LC-ωPBE-D3(BJ)": 51.1, "CCSD(T)": 57.1, "ωB97M-V in C-PCM": 56.7}, {"member": "two HF", "note": "Associative. Its zero leaves out the coming together of HF and HF from a dilute bath, whose free energy is +4 kJ/mol by ωB97M-V at 1 mol/L, from three waters round each.", "ωB97M-V": 39.8, "PBE0-D3(BJ)": 42.7, "r²SCAN-D4": 41.7, "LC-ωPBE-D3(BJ)": 46.4, "CCSD(T)": 40.4, "ωB97M-V in C-PCM": 39.0}, {"member": "H₂F₃⁻", "note": "Associative.", "ωB97M-V": 32.9, "PBE0-D3(BJ)": 37.9, "r²SCAN-D4": 33.3, "LC-ωPBE-D3(BJ)": 35.3, "CCSD(T)": 36.6, "ωB97M-V in C-PCM": 28.1}, {"member": "HF with H₃O⁺", "note": "Associative. Its zero leaves out the coming together of HF and H₃O⁺ from a dilute bath, whose free energy is +21 kJ/mol by ωB97M-V at 1 mol/L, from three waters round each.", "ωB97M-V": 48.2, "PBE0-D3(BJ)": 48.4, "r²SCAN-D4": 50.5, "LC-ωPBE-D3(BJ)": 53.2, "CCSD(T)": 49.2, "ωB97M-V in C-PCM": 47.2}, {"member": "F⁻ with NH₄⁺", "note": "Associative. Its zero leaves out the coming together of F⁻ and NH₄⁺ from a dilute bath, whose free energy is −6 kJ/mol by ωB97M-V at 1 mol/L, from three waters round each.", "ωB97M-V": 52.8, "PBE0-D3(BJ)": 49.7, "r²SCAN-D4": 45.5, "LC-ωPBE-D3(BJ)": 57.8, "CCSD(T)": 59.3, "ωB97M-V in C-PCM": 52.6}, {"member": "HF₂⁻ with NH₄⁺", "note": "Associative. Its zero leaves out the coming together of HF₂⁻ and NH₄⁺ from a dilute bath, whose free energy is +11 kJ/mol by ωB97M-V at 1 mol/L, from three waters round each.", "ωB97M-V": 24.6, "PBE0-D3(BJ)": 27.5, "r²SCAN-D4": 22.4, "LC-ωPBE-D3(BJ)": 23.9, "ωB97M-V in C-PCM": 29.9}, {"member": "HF with HCl", "note": "Associative. Its zero leaves out the coming together of Cl⁻, H₃O⁺ and HF from a dilute bath, whose free energy is +45 kJ/mol by ωB97M-V at 1 mol/L, from three waters round each.", "ωB97M-V": 40.9, "PBE0-D3(BJ)": 41.0, "r²SCAN-D4": 39.8, "LC-ωPBE-D3(BJ)": 45.3, "CCSD(T)": 42.7, "ωB97M-V in C-PCM": 41.3}, {"member": "HF with H₃PO₄", "note": "Associative. Its zero leaves out the coming together of HF and H₃PO₄ from a dilute bath, whose free energy is +3 kJ/mol by ωB97M-V at 1 mol/L, from three waters round each.", "ωB97M-V": 62.8, "PBE0-D3(BJ)": 59.8, "r²SCAN-D4": 56.5, "LC-ωPBE-D3(BJ)": 71.8, "ωB97M-V in C-PCM": 68.1}, {"member": "H₃PO₄", "note": "Associative.", "ωB97M-V": 34.5, "PBE0-D3(BJ)": 36.5, "r²SCAN-D4": 35.8, "LC-ωPBE-D3(BJ)": 40.3, "ωB97M-V in C-PCM": 30.1}, {"member": "H₂PO₄⁻", "note": "Associative.", "ωB97M-V": 27.7, "PBE0-D3(BJ)": 27.4, "r²SCAN-D4": 21.8, "LC-ωPBE-D3(BJ)": 25.1, "ωB97M-V in C-PCM": 39.2}, {"member": "H₃PO₄ with H₃O⁺", "note": "Associative. Its zero leaves out the coming together of H₃PO₄ and H₃O⁺ from a dilute bath, whose free energy is +10 kJ/mol by ωB97M-V at 1 mol/L, from three waters round each.", "ωB97M-V": 34.0, "PBE0-D3(BJ)": 34.3, "r²SCAN-D4": 33.4, "LC-ωPBE-D3(BJ)": 37.1, "ωB97M-V in C-PCM": 29.2}, {"member": "water, helped by H₃PO₄", "note": "Associative.", "ωB97M-V": 30.5, "PBE0-D3(BJ)": 28.6, "r²SCAN-D4": 30.1, "LC-ωPBE-D3(BJ)": 35.8, "ωB97M-V in C-PCM": 20.6}, {"member": "water, helped by NH₃", "note": "Associative.", "ωB97M-V": 51.5, "PBE0-D3(BJ)": 49.6, "r²SCAN-D4": 41.2, "LC-ωPBE-D3(BJ)": 50.9, "CCSD(T)": 58.3, "ωB97M-V in C-PCM": 57.8}, {"member": "OH⁻ with N(CH₃)₄⁺", "note": "Associative. Its zero leaves out the coming together of C₄H₁₂N⁺ and OH⁻ from a dilute bath, whose free energy is +6 kJ/mol by ωB97M-V at 1 mol/L, from three waters round each.", "ωB97M-V": 55.3, "PBE0-D3(BJ)": 61.8, "r²SCAN-D4": 59.3, "LC-ωPBE-D3(BJ)": 58.5, "ωB97M-V in C-PCM": 50.5}, {"member": "HO₂⁻, keeping its O–O bond", "note": "Associative.", "ωB97M-V": 46.3, "PBE0-D3(BJ)": 45.9, "r²SCAN-D4": 37.7, "LC-ωPBE-D3(BJ)": 51.5, "CCSD(T)": 48.0, "ωB97M-V in C-PCM": 43.8}], "agreement": {"margin": 4.0, "all methods": {"on_each_member's_sign": {"agree": 20, "disagree": 0}, "on_each_pair's_order": {"agree": 113, "disagree": 23, "too_close_to_tell": 54}}, "PBE0-D3(BJ) against ωB97M-V": {"on_each_member's_sign": {"agree": 20, "disagree": 0}, "on_each_pair's_order": {"agree": 142, "disagree": 1, "too_close_to_tell": 47}, "mean_difference": 1.09, "mean_absolute_difference_as_percent_of_the_mean_size": 6.4, "mean_absolute_difference_in_changes_between_members_as_percent_of_their_mean_size": 28.5}, "r²SCAN-D4 against ωB97M-V": {"on_each_member's_sign": {"agree": 20, "disagree": 0}, "on_each_pair's_order": {"agree": 139, "disagree": 2, "too_close_to_tell": 49}, "mean_difference": -2.67, "mean_absolute_difference_as_percent_of_the_mean_size": 9.9, "mean_absolute_difference_in_changes_between_members_as_percent_of_their_mean_size": 39.5}, "LC-ωPBE-D3(BJ) against ωB97M-V": {"on_each_member's_sign": {"agree": 20, "disagree": 0}, "on_each_pair's_order": {"agree": 152, "disagree": 0, "too_close_to_tell": 38}, "mean_difference": 3.85, "mean_absolute_difference_as_percent_of_the_mean_size": 10.5, "mean_absolute_difference_in_changes_between_members_as_percent_of_their_mean_size": 24.9}, "ωB97M-V in C-PCM against ωB97M-V": {"on_each_member's_sign": {"agree": 20, "disagree": 0}, "on_each_pair's_order": {"agree": 137, "disagree": 7, "too_close_to_tell": 46}, "mean_difference": 0.475, "mean_absolute_difference_as_percent_of_the_mean_size": 9.6, "mean_absolute_difference_in_changes_between_members_as_percent_of_their_mean_size": 42.5}, "CCSD(T) against ωB97M-V": {"on_each_member's_sign": {"agree": 13, "disagree": 0}, "on_each_pair's_order": {"agree": 63, "disagree": 0, "too_close_to_tell": 15}, "mean_difference": 4.25, "mean_absolute_difference_as_percent_of_the_mean_size": 9.6, "mean_absolute_difference_in_changes_between_members_as_percent_of_their_mean_size": 26.3}}}, {"quantity": "the path's highest free energy above the separate reactants at 25 °C, in kJ/mol", "methods_and_checks": ["Each cluster is a free molecule, whose name gives the bond that breaks after a dash, or as atoms 1 and 2 of its SMILES, and one step's rate isn't a film's etch rate. The functionals' values are def2-TZVPD single points by PySCF 2.15.1, in SMD water unless another continuum is named, on B3LYP-D4's structures, which a learned potential proposed, and with B3LYP-D4's vibrations. Any CCSD(T) is Psi4 1.11's DLPNO, with MP2's correction to the basis limit and ωB97M-V's solvation. The separate reactants are the cluster alone, and the etchant with its waters, each at 1 mol/L but for water, which is pure. Every method's barrier is along the path whose top is the lowest found by ωB97M-V, though it may start from a minimum beside that path, and every method's highest free energy is on that same path, which needn't be the lowest by the other methods. These calculations missed their check against measurements. ωB97M-V's barriers are 13 kJ/mol (17%) off on average for molecules in water, and order 49 of 53 clearly different pairs rightly, but its differences are about as far off as the measured ones are large. Against films' etch rates it's 27 kJ/mol (30%) off for Si, Ge and their compounds, and 44 (54%) too low for metals' oxides. It orders only 24 of 35 clear pairs of films rightly, and wrongly makes nitride faster than silica in dilute HF, and Ge slower than Si in H₂O₂.", {"for": ["OH⁻", "H₃O⁺ (hydrolysis)", "water, helped by H₃PO₄", "water, helped by NH₃", "OH⁻ with N(CH₃)₄⁺"], "about": "Water's own path also runs in such a bath, so a barrier above water's doesn't mean that this etchant slows the step."}, {"for": ["two HF", "HF with H₃O⁺", "F⁻ with NH₄⁺", "HF₂⁻ with NH₄⁺", "HF with HCl", "HF with H₃PO₄", "H₃PO₄ with H₃O⁺", "OH⁻ with N(CH₃)₄⁺"], "about": "The etchant's parts start together, and the cost of bringing them together from a dilute bath is left out."}], "members": [{"member": "water", "ωB97M-V": 56.9, "PBE0-D3(BJ)": 51.6, "r²SCAN-D4": 44.4, "LC-ωPBE-D3(BJ)": 54.9, "CCSD(T)": 65.1, "ωB97M-V in C-PCM": 62.4}, {"member": "OH⁻", "ωB97M-V": 48.0, "PBE0-D3(BJ)": 51.4, "r²SCAN-D4": 44.8, "LC-ωPBE-D3(BJ)": 54.3, "CCSD(T)": 51.6, "ωB97M-V in C-PCM": 48.7}, {"member": "H₃O⁺ (hydrolysis)", "ωB97M-V": 0.6, "PBE0-D3(BJ)": 0.0, "r²SCAN-D4": -3.4, "LC-ωPBE-D3(BJ)": 4.0, "CCSD(T)": 2.0, "ωB97M-V in C-PCM": -2.5}, {"member": "HF", "ωB97M-V": 10.9, "PBE0-D3(BJ)": 12.3, "r²SCAN-D4": 2.9, "LC-ωPBE-D3(BJ)": 11.8, "CCSD(T)": 17.1, "ωB97M-V in C-PCM": 17.5}, {"member": "F⁻", "ωB97M-V": 58.7, "PBE0-D3(BJ)": 58.7, "r²SCAN-D4": 52.3, "LC-ωPBE-D3(BJ)": 65.8, "CCSD(T)": 63.8, "ωB97M-V in C-PCM": 57.9}, {"member": "HF₂⁻", "ωB97M-V": 47.9, "PBE0-D3(BJ)": 46.8, "r²SCAN-D4": 35.6, "LC-ωPBE-D3(BJ)": 51.1, "CCSD(T)": 57.1, "ωB97M-V in C-PCM": 56.7}, {"member": "two HF", "ωB97M-V": 1.3, "PBE0-D3(BJ)": 3.4, "r²SCAN-D4": -3.3, "LC-ωPBE-D3(BJ)": 2.7, "CCSD(T)": 7.6, "ωB97M-V in C-PCM": 1.5}, {"member": "H₂F₃⁻", "ωB97M-V": 17.4, "PBE0-D3(BJ)": 18.8, "r²SCAN-D4": 6.7, "LC-ωPBE-D3(BJ)": 20.7, "CCSD(T)": 24.4, "ωB97M-V in C-PCM": 26.0}, {"member": "HF with H₃O⁺", "ωB97M-V": -11.3, "PBE0-D3(BJ)": -11.5, "r²SCAN-D4": -16.5, "LC-ωPBE-D3(BJ)": -10.6, "CCSD(T)": -8.9, "ωB97M-V in C-PCM": -21.0}, {"member": "F⁻ with NH₄⁺", "ωB97M-V": 52.8, "PBE0-D3(BJ)": 49.7, "r²SCAN-D4": 45.5, "LC-ωPBE-D3(BJ)": 57.8, "CCSD(T)": 59.3, "ωB97M-V in C-PCM": 52.6}, {"member": "HF₂⁻ with NH₄⁺", "ωB97M-V": 24.6, "PBE0-D3(BJ)": 20.1, "r²SCAN-D4": 10.6, "LC-ωPBE-D3(BJ)": 23.9, "ωB97M-V in C-PCM": 29.9}, {"member": "HF with HCl", "ωB97M-V": -18.0, "PBE0-D3(BJ)": -15.0, "r²SCAN-D4": -19.0, "LC-ωPBE-D3(BJ)": -14.0, "CCSD(T)": -16.1, "ωB97M-V in C-PCM": -19.9}, {"member": "HF with H₃PO₄", "ωB97M-V": 1.8, "PBE0-D3(BJ)": -3.1, "r²SCAN-D4": -10.4, "LC-ωPBE-D3(BJ)": -2.5, "ωB97M-V in C-PCM": 5.6}, {"member": "H₃PO₄", "ωB97M-V": 4.5, "PBE0-D3(BJ)": -3.4, "r²SCAN-D4": -8.0, "LC-ωPBE-D3(BJ)": 1.8, "ωB97M-V in C-PCM": 4.0}, {"member": "H₂PO₄⁻", "ωB97M-V": 27.7, "PBE0-D3(BJ)": 24.2, "r²SCAN-D4": 16.9, "LC-ωPBE-D3(BJ)": 25.1, "ωB97M-V in C-PCM": 39.2}, {"member": "H₃PO₄ with H₃O⁺", "ωB97M-V": -6.4, "PBE0-D3(BJ)": -14.1, "r²SCAN-D4": -16.6, "LC-ωPBE-D3(BJ)": -6.4, "ωB97M-V in C-PCM": -2.3}, {"member": "water, helped by H₃PO₄", "ωB97M-V": 2.1, "PBE0-D3(BJ)": 0.5, "r²SCAN-D4": -5.8, "LC-ωPBE-D3(BJ)": 1.3, "ωB97M-V in C-PCM": 4.2}, {"member": "water, helped by NH₃", "ωB97M-V": 51.5, "PBE0-D3(BJ)": 49.6, "r²SCAN-D4": 41.2, "LC-ωPBE-D3(BJ)": 50.9, "CCSD(T)": 58.3, "ωB97M-V in C-PCM": 57.8}, {"member": "OH⁻ with N(CH₃)₄⁺", "ωB97M-V": 48.9, "PBE0-D3(BJ)": 51.0, "r²SCAN-D4": 47.4, "LC-ωPBE-D3(BJ)": 54.3, "ωB97M-V in C-PCM": 44.1}, {"member": "HO₂⁻, keeping its O–O bond", "ωB97M-V": 46.3, "PBE0-D3(BJ)": 45.9, "r²SCAN-D4": 37.7, "LC-ωPBE-D3(BJ)": 51.5, "CCSD(T)": 48.0, "ωB97M-V in C-PCM": 43.8}], "agreement": {"margin": 4.0, "all methods": {"on_each_member's_sign": {"agree": 13, "disagree": 3, "too_close_to_tell": 4}, "on_each_pair's_order": {"agree": 147, "disagree": 9, "too_close_to_tell": 34}}, "PBE0-D3(BJ) against ωB97M-V": {"on_each_member's_sign": {"agree": 15, "disagree": 0, "too_close_to_tell": 5}, "on_each_pair's_order": {"agree": 155, "disagree": 0, "too_close_to_tell": 35}, "mean_difference": -1.46, "mean_absolute_difference_as_percent_of_the_mean_size": 10.4, "mean_absolute_difference_in_changes_between_members_as_percent_of_their_mean_size": 13.0}, "r²SCAN-D4 against ωB97M-V": {"on_each_member's_sign": {"agree": 14, "disagree": 1, "too_close_to_tell": 5}, "on_each_pair's_order": {"agree": 156, "disagree": 0, "too_close_to_tell": 34}, "mean_difference": -8.16, "mean_absolute_difference_as_percent_of_the_mean_size": 30.4, "mean_absolute_difference_in_changes_between_members_as_percent_of_their_mean_size": 15.2}, "LC-ωPBE-D3(BJ) against ωB97M-V": {"on_each_member's_sign": {"agree": 15, "disagree": 0, "too_close_to_tell": 5}, "on_each_pair's_order": {"agree": 156, "disagree": 0, "too_close_to_tell": 34}, "mean_difference": 1.61, "mean_absolute_difference_as_percent_of_the_mean_size": 11.1, "mean_absolute_difference_in_changes_between_members_as_percent_of_their_mean_size": 13.0}, "ωB97M-V in C-PCM against ωB97M-V": {"on_each_member's_sign": {"agree": 14, "disagree": 0, "too_close_to_tell": 6}, "on_each_pair's_order": {"agree": 159, "disagree": 1, "too_close_to_tell": 30}, "mean_difference": 2.0, "mean_absolute_difference_as_percent_of_the_mean_size": 16.2, "mean_absolute_difference_in_changes_between_members_as_percent_of_their_mean_size": 20.2}, "CCSD(T) against ωB97M-V": {"on_each_member's_sign": {"agree": 11, "disagree": 0, "too_close_to_tell": 2}, "on_each_pair's_order": {"agree": 69, "disagree": 0, "too_close_to_tell": 9}, "mean_difference": 5.1, "mean_absolute_difference_as_percent_of_the_mean_size": 15.7, "mean_absolute_difference_in_changes_between_members_as_percent_of_their_mean_size": 9.5}}}, {"quantity": "the free energy of the whole reaction with the neutral reagent, between separate molecules with no explicit water at 25 °C, in kJ/mol", "methods_and_checks": ["Each cluster is a free molecule, whose name gives the bond that breaks after a dash, or as atoms 1 and 2 of its SMILES, and one step's rate isn't a film's etch rate. The functionals' values are def2-TZVPD single points by PySCF 2.15.1, in SMD water unless another continuum is named, on B3LYP-D4's structures, which a learned potential proposed, and with B3LYP-D4's vibrations. Any CCSD(T) is Psi4 1.11's DLPNO, with MP2's correction to the basis limit and ωB97M-V's solvation. The separate reactants are the cluster alone, and the etchant with its waters, each at 1 mol/L but for water, which is pure.", "Against eight measured equilibria, ωB97M-V's net reactions are 28 kJ/mol (109%) too favourable for the four in which HF replaces a borate's OH, and 6 (47%) off on average for the rest.", {"for": ["HF"], "about": "Against the NBS tables (Wagman et al., J. Phys. Chem. Ref. Data 11, Suppl. 2, 1982), ωB97M-V in SMD hydrates a lone HF 14 kJ/mol (43%) too weakly, and a water 4 kJ/mol (16%) too strongly, which by itself makes the side with HF too high."}], "members": [{"member": "water", "ωB97M-V": -47.7, "PBE0-D3(BJ)": -45.5, "r²SCAN-D4": -50.4, "LC-ωPBE-D3(BJ)": -44.7, "CCSD(T)": -47.5, "ωB97M-V in C-PCM": -53.0}, {"member": "HF", "ωB97M-V": -86.0, "PBE0-D3(BJ)": -82.2, "r²SCAN-D4": -90.5, "LC-ωPBE-D3(BJ)": -82.2, "CCSD(T)": -85.8, "ωB97M-V in C-PCM": -88.7}, {"member": "H₃PO₄", "note": "The form of N[Si](O)(O)OP(=O)(O)O that is used has NH₃(Si) and O(P) in place of the named form's NH₂(Si) and OH(P), since none was found that is clearly lower by ωB97M-V.", "ωB97M-V": -52.5, "PBE0-D3(BJ)": -55.2, "r²SCAN-D4": -59.4, "LC-ωPBE-D3(BJ)": -55.1, "CCSD(T)": -53.9, "ωB97M-V in C-PCM": -48.9}], "agreement": {"margin": 4.0, "all methods": {"on_each_member's_sign": {"agree": 3, "disagree": 0}, "on_each_pair's_order": {"agree": 2, "disagree": 1}}, "PBE0-D3(BJ) against ωB97M-V": {"on_each_member's_sign": {"agree": 3, "disagree": 0}, "on_each_pair's_order": {"agree": 3, "disagree": 0}, "mean_difference": 1.1, "mean_absolute_difference_as_percent_of_the_mean_size": 4.7, "mean_absolute_difference_in_changes_between_members_as_percent_of_their_mean_size": 17.0}, "r²SCAN-D4 against ωB97M-V": {"on_each_member's_sign": {"agree": 3, "disagree": 0}, "on_each_pair's_order": {"agree": 3, "disagree": 0}, "mean_difference": -4.7, "mean_absolute_difference_as_percent_of_the_mean_size": 7.6, "mean_absolute_difference_in_changes_between_members_as_percent_of_their_mean_size": 11.0}, "LC-ωPBE-D3(BJ) against ωB97M-V": {"on_each_member's_sign": {"agree": 3, "disagree": 0}, "on_each_pair's_order": {"agree": 3, "disagree": 0}, "mean_difference": 1.4, "mean_absolute_difference_as_percent_of_the_mean_size": 5.0, "mean_absolute_difference_in_changes_between_members_as_percent_of_their_mean_size": 16.7}, "CCSD(T) against ωB97M-V": {"on_each_member's_sign": {"agree": 3, "disagree": 0}, "on_each_pair's_order": {"agree": 3, "disagree": 0}, "mean_difference": -0.333, "mean_absolute_difference_as_percent_of_the_mean_size": 1.0, "mean_absolute_difference_in_changes_between_members_as_percent_of_their_mean_size": 4.2}, "ωB97M-V in C-PCM against ωB97M-V": {"on_each_member's_sign": {"agree": 3, "disagree": 0}, "on_each_pair's_order": {"agree": 2, "disagree": 1}, "mean_difference": -1.47, "mean_absolute_difference_as_percent_of_the_mean_size": 6.2, "mean_absolute_difference_in_changes_between_members_as_percent_of_their_mean_size": 23.2}}}]}